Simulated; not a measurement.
{"formula": "FeRhAu2", "space_group": "P4mm", "property": "orbital make-up of the electronic states", "method": {"name": "r²SCAN, with Löwdin's projections of the states", "program": "our DFT code", "known_error": "In our tests on 61 crystals, our DFT code and VASP agreed within 0.05 eV on a centre and 1 point on a share nine times in ten, but another choice of orbitals often changes a share by 10 to 60% of itself, and typically moves a centre by 0.1 eV, or by 0.3 for an early metal's d and 0.7 for a metal's p."}, "notes": ["Our DFT code projects the states on free atoms' orbitals, made orthogonal by Löwdin's method, and our own script averages over energy, so counts and shares are approximate.", "A shell's centre is the mean energy of the middle 80% of its filled states, over all its element's atoms, and its marks are the means around their 10% and 90% points. Its count includes its share of the bonds, so a formally empty shell has one too.", "Energies are from the Fermi level, and states are counted down to −12 eV. A shell may have gaps between its marks, so its centre is a mean and needn't be a level. Weight in a distant band can pull a mark far out, and the centre too.", "Densities of states are of both spins, and are converged to about 5%, except beside narrow peaks and in dips. Those at the Fermi level are averaged over about 0.1 eV, so beside a steep edge they take in its tail.", "The rest of the states lies in shells that aren't named, such as most elements' outer s, or in no orbital, as between the atoms. Most metals' empty p shells aren't projected on, so their neighbours' counts and shares take in part of that weight.", "These states are calculated without spin–orbit coupling, which would split Au 5d.", "The remaining notes are on the crystal's structure and ground state.", "r²SCAN puts the magnetic metals Cr, Fe and Co too low in energy beside many of their compounds, so one that has been made can seem unstable, most of all where that element is among its competing phases.", "The magnetic orders were compared without spin–orbit coupling, which is strong on Rh, and can change which is lowest.", "r²SCAN can give a metal moments that are too large, or that the real one lacks, and can choose the wrong order."], "structure": {"cell": {"a": 2.903, "c": 7.363}, "sites": [["Fe", "1a", 0, 0, 0], ["Rh", "1b", 0.5, 0.5, 0.1981], ["Au", "1a", 0, 0, 0.4679], ["Au", "1b", 0.5, 0.5, 0.7528]], "relaxed_in": "r²SCAN", "starting_structure": "a calculated one from the Alexandria database"}, "values": {"filled_shells": {"Fe 3d": {"electrons_per_atom": 6.5, "centre_eV": -3.59, "lower_mark_eV": -5.6, "upper_mark_eV": -1.0}, "Rh 4d": {"electrons_per_atom": 8.4, "centre_eV": -2.48, "lower_mark_eV": -5.1, "upper_mark_eV": -0.8}, "Au 5d": {"electrons_per_atom": 9.7, "centre_eV": -4.47, "lower_mark_eV": -6.4, "upper_mark_eV": -2.3}}, "states_at_the_fermi_level_per_eV_per_atom": 0.44, "mean_states_per_eV_per_atom_in_ranges_from_the_fermi_level": {"−1.5 to 0 eV": 0.88, "−0.3 to 0 eV": 0.54, "0 to 0.3 eV": 0.42, "0 to 1.5 eV": 0.66}, "shares_at_the_fermi_level_percent": {"Rh 4d": 30, "Fe 3d": 29, "Au 5d": 12, "the rest": 29}, "states_at_the_fermi_level_per_eV_per_atom_of_its_element": {"Fe 3d": 0.51, "Rh 4d": 0.53, "Au 5d": 0.11}}, "ground_state": {"method": "r²SCAN", "program": "our DFT code", "energy_above_hull_meV_per_atom": 99, "magnetic_order": "ferromagnetic"}, "notes_on_the_results": {"notes": ["Within 1.5 eV of the Fermi level the density of states, per eV and atom and averaged over about 0.1 eV, is highest (1.33) at −1.15 eV. Within 1.5 eV of the Fermi level it is lowest (0.41) at +0.10 eV."]}, "run_times": {"this_property": ["Our DFT code, r²SCAN single point with density of states (4 atoms, 720 k-points, 4,761-point k-mesh for the density of states, spin-polarised): 96 s on 4 vCPUs (AMD EPYC)."]}}